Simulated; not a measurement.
{"material": "A free film of non-polar orthorhombic (Pbcn) HfO2 with (100) faces, 4 layers of cations thick, at its crystal's own lattice, bare", "series": ["A free film of HfO2 with faces that come from the fluorite cube's {100}, 4 layers of cations thick, at its crystal's own lattice, bare. What changes is the phase and its face.", "A free film of non-polar orthorhombic (Pbcn) HfO2 with (100) faces, at its crystal's own lattice, bare. What changes is the thickness.", "A free film of a compound in the phase non-polar orthorhombic (Pbcn) with (100) faces, 4 layers of cations thick, at its crystal's own lattice, bare. What changes is the compound."], "method": "Plane-wave PAW DFT in VASP 6.6.1, with static nuclei and a 600 eV cutoff, on a neutral periodic film of Hf8O16 with 14 Å of vacuum and a dipole correction. It was cut from the crystal's r²SCAN+rVV10 structure (indexed on a cell of 4.899, 5.708 and 5.204 Å at 90.0°, 90.0° and 90.0°), with a face of 5.204 × 5.708 Å at 90.0°. Energies are on a 2×2 k-mesh that is shifted off Γ. Levels are on a 2×2 one with Γ, which can miss a band's edge, and so are HSE06's energies, as differences from r²SCAN+rVV10's. One-shot HSE06 is HSE06's energy and levels on r²SCAN+rVV10's orbitals, without self-consistency. There is no vibrational energy, substrate or electrode. The learned potential PET-MAD, with an electrostatic term of ours, relaxed 164 arrangements of a face on 1 cut between the layers of cations, with the inside held, and then 18 whole films. It also relaxed 14 starts made from the forms that like films take at another thickness or strain, in a smaller cell or in a like compound. With steps from PET-MAD, r²SCAN+rVV10 relaxed 2 structures, and this is the lowest that keeps the phase. The others ended -0.43 eV from it. No larger cell was searched, and no other phase unless this film or a like one fell into it. Every atom was free, with no symmetry. The other functionals' values are single points on that structure and on its crystal's. By our own marks, a film keeps its phase if at most a twentieth of its middle layers' bonds break, as few are new, and as vectors they lie within 0.35 Å of the crystal's on average. A bond that moves by over 1.2 Å counts as broken.", "known_errors": ["r²SCAN+rVV10's bare surface energies, as means over Wulff shapes, against 17 measured on oxides, nearly all by calorimetry on powders: 28% off on average (our mark is 25%), and 7 are too large in size; the changes between them are 79% off (mark 50%), and 37 of 49 go the right way. This missed our marks. The measurements disagree too: monoclinic ZrO2 has 3.45 J/m² by its heat of solution (Radha et al., 2009), and 1.93 by that of adsorbing water (Drazin and Castro, 2015).", "r²SCAN+rVV10's shifts of the outer atoms, against 18 from diffraction on TiO2, Al2O3, MgO and ZnO: 64% off on average (our mark is 40%), and 12 are too large in size; 16 of 18 have the right sign. This missed our marks.", "The crystals' ionisation energies in HSE06, one-shot or self-consistent, against 9 from photoemission on oxides and GaN: 7% off on average (our mark is 10%), and 3 are too large in size; the changes between them are 71% off (mark 50%), and 24 of 27 go the right way. This missed our marks.", "A search with twice the effort, from another seed, found a lower form, by over 0.02 J/m², in 0 of 40 bare films that keep their phase. The largest gain was 0.00 J/m², or 0% of their mean surface energy.", "The records give the forms so found, but a film with no such start may have missed as much.", "In PBEsol, Quantum ESPRESSO's energies for each area differ from VASP's by 1.1% on average, in 82 of our bare films.", "On average over the 348 of our bare HfO2 films that had both, one-shot HSE06 differs from self-consistent HSE06 by 0.3% in the energy for each area, +0.05 eV (+0.6%) in the ionisation energy and +0.13 eV (+2.5%) in the gap.", "Another code, our DFT code, with its own PAW files, puts the polar, antipolar and tetragonal crystals' r²SCAN+rVV10 energies over the monoclinic's within 2.1 meV per cation of VASP's, and within 3.5%."], "doubts": ["Some of these results are doubtful; see the notes after them."], "thickness_at_the_crystal's_density_nm": 0.98, "r²SCAN+rVV10_phase": "Of the 36 bonds that its middle has as cut, it has broken 0, and it has made 0 new. As vectors they lie 0.15 Å from the crystal's. The coordination there is 5.9. So it keeps its phase. It is only metastable, as another film that was found lies 0.43 eV a cell (54 meV per cation) lower in r²SCAN+rVV10, at the same lattice. Of the 36 bonds that that one's middle has as cut, it has broken 8, and it has made 6 new. As vectors they lie 0.73 Å from the crystal's. The coordination there is 5.5. So it has left its phase, as it was cut. Of the compound's crystals that we calculated, each turned and strained to fit, the nearest to its middle is monoclinic (P2₁/c), with the atoms a root-mean-square 0.36 Å off, and the next is non-polar orthorhombic (Pbcn), at 0.41 Å. That is no close fit.", "energies": {"about": "The film's energy over that of its crystal, for the area of its two faces, so it's their mean.", "surface_energy_J_per_m2": {"r²SCAN+rVV10": 2.341, "r²SCAN": 2.113, "PBEsol": 1.928, "LDA": 2.123, "one-shot HSE06": 1.946, "HSE06": 1.938, "spread_as_percent_of_the_main_value": 18}, "the_compound's_usual_phase": "monoclinic (P2₁/c)", "the_film's_energy_over_that_phase's_crystal_meV_per_cation": {"r²SCAN+rVV10": 1205.6, "r²SCAN": 1072.2, "PBEsol": 1027.0, "LDA": 1169.0, "one-shot HSE06": 967.5, "HSE06": 963.9}, "its_own_crystal's_part_of_that_meV_per_cation": {"r²SCAN+rVV10": 120.4, "r²SCAN": 92.7, "PBEsol": 133.1, "LDA": 184.9, "one-shot HSE06": 65.4, "HSE06": 65.5}}, "r²SCAN+rVV10_stress": {"about": "The film's stress beyond its crystal's, as the mean of its two faces. It's positive where a face would shrink, and x is along the cell's first axis.", "surface_stress_N_per_m": {"xx": -3.97, "yy": -0.76, "xy": 0.0}}, "levels_eV": {"the_top's_vacuum_over_the_bottom's": {"r²SCAN+rVV10": 0.0, "r²SCAN": 0.0, "PBEsol": 0.0, "LDA": 0.0, "HSE06": 0.0}, "about_the_edges": "Against the vacuum beside each face. The film's own edges are its last filled and first empty levels, wherever in the film they lie. The crystal's edges are those of the bulk, placed by the mean potential at the middle layers' cations, so they leave out surface states and confinement.", "the_film's_own_edges": {"r²SCAN+rVV10": {"top": {"ionisation_energy": 7.69, "electron_affinity": 3.24}, "bottom": {"ionisation_energy": 7.7, "electron_affinity": 3.24}, "gap": 4.46}, "one-shot HSE06": {"top": {"ionisation_energy": 8.45, "electron_affinity": 2.9}, "bottom": {"ionisation_energy": 8.45, "electron_affinity": 2.9}, "gap": 5.55}, "HSE06": {"top": {"ionisation_energy": 8.44, "electron_affinity": 2.98}, "bottom": {"ionisation_energy": 8.44, "electron_affinity": 2.98}, "gap": 5.47}}, "the_crystal's_edges": {"r²SCAN+rVV10": {"top": {"ionisation_energy": 8.16, "electron_affinity": 2.77}, "bottom": {"ionisation_energy": 8.16, "electron_affinity": 2.77}, "gap": 5.38}, "one-shot HSE06": {"top": {"ionisation_energy": 8.89, "electron_affinity": 2.3}, "bottom": {"ionisation_energy": 8.89, "electron_affinity": 2.3}, "gap": 6.59}, "HSE06": {"top": {"ionisation_energy": 8.89, "electron_affinity": 2.41}, "bottom": {"ionisation_energy": 8.89, "electron_affinity": 2.41}, "gap": 6.48}}}, "r²SCAN+rVV10_structure": {"about": "Coordinations are Hoppe's effective ones, with their weighted bond lengths. An anion's charge is Bader's, with its hydrogens'. A face's anions are those down to 1.2 Å under its outer layer of cations.", "space_group_within_0.05_A": "Pca2_1", "its_cut_leaves_two_like_faces": true, "the_crystal": {"coordination": 5.9, "bond_A": 2.081, "bader_charge_e": 2.67, "anions": ["8 O on 3 cations at 2.09 Å, -1.33 e"]}, "layers_of_cations_from_the_top": {"coordination": [4.7, 5.9, 5.9, 4.7], "bond_A": [2.01, 2.08, 2.08, 2.01], "bader_charge_e": [2.54, 2.66, 2.66, 2.54]}, "spacings_between_them_A": [2.431, 2.456, 2.431], "their_changes_from_the_crystal's_percent": [-0.8, 0.3, -0.7], "each_face's_anions_and_any_foreign_ones_inside": {"top": ["2 O on 2 cations at 1.96 Å, -1.22 e", "2 O on 3 cations at 2.07 Å, -1.30 e"], "bottom": ["2 O on 2 cations at 1.96 Å, -1.22 e", "2 O on 3 cations at 2.07 Å, -1.30 e"]}, "cell_A": [[5.204, 0.0, 0.0], [0.0, 5.708, 0.0], [0.0, 0.0, 23.4]], "fractional_positions": {"O": "0.5851 0.4066 0.7018; 0.0851 0.5973 0.7018; 0.4313 0.6048 0.6058; 0.9313 0.3991 0.6058; 0.9253 0.9034 0.6023; 0.4253 0.1005 0.6023; 0.0773 0.1119 0.5056; 0.5774 0.8920 0.5056; 0.0773 0.6119 0.4944; 0.5774 0.3920 0.4944; 0.4252 0.6005 0.3977; 0.9253 0.4034 0.3977; 0.9313 0.8991 0.3942; 0.4313 0.1048 0.3942; 0.0851 0.0973 0.2982; 0.5850 0.9066 0.2982", "Hf": "0.7814 0.6422 0.6564; 0.2814 0.3617 0.6564; 0.2445 0.8322 0.5525; 0.7445 0.1717 0.5525; 0.7445 0.6717 0.4475; 0.2445 0.3322 0.4475; 0.2814 0.8617 0.3436; 0.7814 0.1422 0.3436"}}, "notes_on_the_results": {"doubts": ["Any faces with which it leaves its phase are passed over, so its faces needn't be those that it has at other thicknesses.", "No barrier towards the lower film was calculated, so this one may only rest on a shoulder on the way there."]}, "run_times": ["a crystal's r²SCAN+rVV10 relaxation in VASP, with steps from PET-MAD, 3 runs (12 to 24 atoms): 415 to 482 s each on 16 vCPUs (AMD EPYC).", "a search of the faces with the learned potential PET-MAD, 2 runs (24 atoms): 115 to 325 s each on 16 vCPUs (AMD EPYC).", "a film's r²SCAN+rVV10 relaxation in VASP, with steps from PET-MAD, 2 runs (24 atoms): 302 to 309 s each on 16 vCPUs (AMD EPYC).", "relaxations with the learned potential PET-MAD, 2 runs (24 atoms): 63 to 67 s each on 8 vCPUs (AMD EPYC, Intel Xeon).", "a film's single points in VASP, in r²SCAN+rVV10, r²SCAN, PBEsol and the LDA, with Bader's charges by critic2 (24 atoms): 234 s on 16 vCPUs (Intel Xeon).", "a film's one-shot HSE06 single point in VASP, after one in r²SCAN+rVV10 (24 atoms): 166 s on 16 vCPUs (AMD EPYC).", "a film's HSE06 single point in VASP, after one in r²SCAN+rVV10 (24 atoms): 946 s on 16 vCPUs (AMD EPYC).", "a crystal's single points in VASP, in r²SCAN+rVV10, r²SCAN, PBEsol and the LDA, with Bader's charges by critic2 (12 atoms): 166 s on 8 vCPUs (AMD EPYC).", "a crystal's one-shot HSE06 single point in VASP, after one in r²SCAN+rVV10, 3 runs (12 atoms): 105 to 192 s each on 8 vCPUs (AMD EPYC).", "a crystal's HSE06 single point in VASP, after one in r²SCAN+rVV10 (12 atoms): 637 s on 16 vCPUs (AMD EPYC).", "a crystal's single points in VASP, in r²SCAN+rVV10, r²SCAN, PBEsol and the LDA, with Bader's charges by critic2, 2 runs (12 atoms): 176 to 228 s each on 16 vCPUs (AMD EPYC).", "a crystal's HSE06 single point in VASP, after one in r²SCAN+rVV10, 2 runs (12 atoms): 583 to 905 s each on 32 vCPUs (AMD EPYC).", "a crystal's r²SCAN+rVV10 relaxation in VASP, with steps from PET-MAD, 6 runs (12 atoms): 264 to 519 s each on 8 vCPUs (AMD EPYC)."]}